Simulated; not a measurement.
{"formula": "CaRh3Zn2", "space_group": "P6/mmm", "property": "relaxed structure and formation energy", "method": {"name": "r²SCAN", "program": "dft", "known_error": "On alloys and other crystals with few anions or none in our tests, it missed measured formation enthalpies by 0.05 eV per atom and volumes by 1.5% on average. Its competing phases and elements may have used any of our builds. Put on one zero, their energies agreed within 0.13 meV per atom in nine of ten, but about one magnetic run in fifty ended in another state."}, "notes": ["A learned potential took the relaxation's first steps, and DFT finished it. No distortion of lower symmetry was looked for, except any that an order of spins or orbitals brings, so the crystal may be unstable against one.", "The hull is built from a list of measured and predicted phases of these elements, in the same method. Most of those were relaxed by a learned potential and then loosely by DFT, which in a few left the potential's cell as it was.", "In our tests the cohesive energies of 22 transition metals missed by 0.4 eV per atom on average, and a compound carries its elements' errors in proportion.", "The states at the Fermi level are averaged over about 0.1 eV.", "The formation energy is relative to fcc Ca, fcc Rh and hcp Zn.", "Our list of phases has no other structure of this formula, so none was compared.", "This is the lowest state found from eight collinear starts."], "values": {"formation_energy_eV_per_atom": -0.39, "energy_above_hull_meV_per_atom": 84, "cohesive_energy_eV_per_atom": 3.95, "band_gap_eV": 0.0, "states_at_fermi_level_per_eV_per_atom": 0.83, "unenhanced_sommerfeld_coefficient_mJ_per_K2_per_mol_of_atoms": 1.95, "density_g_per_cm3": 7.91, "volume_Å3_per_atom": 16.79, "magnetic_order": "none", "dimensions_of_bonding": 3, "is_polar": false, "nearest_neighbours_Å": {"Rh–Zn": 2.53, "Ca–Zn": 3.12}, "neighbours": {"Ca": "6 Zn at 3.12 Å, 12 Rh at 3.36 Å and 2 Ca at 3.98 Å", "Rh": "4 Zn at 2.53 Å, 4 Rh at 2.70 Å and 4 Ca at 3.36 Å [icosahedron]", "Zn": "6 Rh at 2.53 Å, 3 Zn at 3.12 Å and 3 Ca at 3.12 Å"}, "lowest_mixture_of_other_formulas": [{"formula": "RhZn", "space_group": "Pm-3m", "share_of_atoms": 0.333, "formation_energy_eV_per_atom": -0.436, "structure_is_from": "the Materials Project"}, {"formula": "CaRh2Zn3", "space_group": "P6/mmm", "share_of_atoms": 0.333, "formation_energy_eV_per_atom": -0.538, "structure_is_by_analogy": true}, {"formula": "CaRh2", "space_group": "P6_3/mmc", "share_of_atoms": 0.333, "formation_energy_eV_per_atom": -0.448, "structure_is_by_analogy": true}], "energy_above_that_mixture_meV_per_atom": 84}, "structure": {"cell": {"a": 5.404, "c": 3.984}, "sites": [["Ca", "1a", 0, 0, 0], ["Rh", "3g", 0.5, 0, 0.5], ["Zn", "2c", "1/3", "2/3", 0]], "relaxed_in": "r²SCAN", "before_relaxation": {"source": "a calculated one from the Open Quantum Materials Database", "space_group": "P6/mmm", "cell": {"a": 5.443, "c": 4.046}, "sites": [["Ca", "1a", 0, 0, 0], ["Rh", "3g", 0.5, 0, 0.5], ["Zn", "2c", "1/3", "2/3", 0]]}}, "run_times": {"relaxation_and_ground_state": ["The learned potential PET-MAD, first guess at the structure, which DFT may not use (6 atoms): 11 s on 4 vCPUs (AMD EPYC).", "r²SCAN single point, 15 runs: from 4 s (6 atoms, 441 k-points, light settings) to 42 s (6 atoms, 1,053 k-points, spin-polarised) on 4 vCPUs (AMD EPYC), summing to 3.4 min.", "r²SCAN single point, 3 runs (12 atoms, spin-polarised, light settings): from 8 s (240 k-points) to 11 s (216 k-points) on 16 vCPUs, summing to 30 s.", "r²SCAN relaxation (6 atoms, 490 k-points, 4 steps): 7 s on 4 vCPUs (AMD EPYC).", "r²SCAN single point with band energies (6 atoms, 640 k-points, bands at 185 k-points): 22 s on 4 vCPUs (Intel Xeon).", "Together these used 24 vCPU-minutes."]}}